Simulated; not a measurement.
{"formula": "Ca5Ga2Sb6", "space_group": "Pbam", "property": "Seebeck coefficient against doping and temperature", "of": {"carriers": "holes"}, "method": {"name": "Boltzmann equation at a constant relaxation time, on HSE06's bands with spin–orbit coupling, as our own script fitted them to its levels and r²SCAN's", "program": "The DFT code and BoltzTraP2 26.3.1", "known_error": "In our tests on five undoped semimetals at 300 K, it had the wrong sign in two, and missed the measured coefficients by 8 to 79 μV/K, while it gave another, Fe₂VAl, a false gap of about 1 eV. In later tests with the DFT code on ScAs and WSi₂, whose bands overlap by over 1 eV, it had the right signs, and missed their small coefficients by up to 7 μV/K. In our tests on 16 doped crystals with gaps under 1 eV in r²SCAN, it missed 66 measured coefficients by 20 μV/K in the median, and nine in ten by under 70. Our checks add no k-points between the lines that a note describes, so a value can occasionally be off by several times what they show, above all where many bands cross near an edge, as in a supercell."}, "notes": ["The undoped values hang on the gap, and the coefficient above all on the assumption that electrons and holes have the same relaxation time. At 300 K they hold only for a perfect crystal, since a real one's defects can outnumber so few carriers.", "Each mass is that of one parabolic band with as many holes and the same conductivity or Seebeck coefficient. Those are of the holes alone, and count the undoped crystal's own among them.", "The values without an axis are for grains of all orientations side by side.", "While one sign of carrier conducts, the coefficient depends on how the relaxation time changes with energy, and not on its length. The second set of values has scattering in proportion to the density of states, which in doped crystals missed measurements by more, nearly always falling short, and sometimes had the wrong sign.", "The highest power factor is sought among the dopings of 10¹⁷ to 10²¹ per cm³ that give the coefficient the carriers' own sign, and leave the Fermi level within 0.5 eV of the gap.", "Doping only moves the Fermi level in the static crystal's bands, which is crude at 10²¹ per cm³. Phonon drag and polarons are left out, and whether the crystal can be so doped or so heated isn't calculated.", "The remaining notes are on the crystal's structure and ground state.", "The ground state's band edges weren't searched for again with spin–orbit coupling, so its gap with that may be too wide. The ground state's two gaps alone don't show whether spin–orbit coupling has inverted the bands."], "caution": "Some of these results are doubtful; see the notes after them.", "values": {"net_doping_per_cm3": [1e+18, 1e+19, 1e+20, 1e+21], "seebeck_coefficient_microvolt_per_K": {"300 K": [487, 300, 129, 8], "600 K": [-2, 269, 182, 21], "900 K": [-27, 48, 192, 38]}, "seebeck_coefficient_with_scattering_by_density_of_states_microvolt_per_K": {"300 K": [417, 235, 102, -12], "600 K": [-69, 210, 165, -9], "900 K": [-68, -2, 172, 1]}, "seebeck_coefficient_by_axis_microvolt_per_K": {"a": {"300 K": [477, 286, 108, 29], "600 K": [119, 291, 162, 68], "900 K": [69, 132, 188, 95]}, "b": {"300 K": [457, 282, 124, 30], "600 K": [-222, 121, 171, 41], "900 K": [-193, -142, 145, 54]}, "c": {"300 K": [492, 303, 132, 4], "600 K": [40, 287, 185, 15], "900 K": [6, 80, 197, 30]}}, "conductivity_over_relaxation_time_1e18_per_ohm_m_s": {"300 K": [0.07, 0.68, 6.3, 35], "600 K": [0.48, 0.76, 5.9, 35], "900 K": [2.0, 2.0, 5.7, 34]}, "conductivity_over_relaxation_time_by_axis_1e18_per_ohm_m_s": {"a": {"300 K": [0.022, 0.21, 1.8, 7.1], "600 K": [0.1, 0.19, 1.5, 8.1], "900 K": [0.38, 0.41, 1.3, 9.1]}, "b": {"300 K": [0.022, 0.21, 1.7, 6.7], "600 K": [0.26, 0.25, 1.6, 7.6], "900 K": [1.1, 0.98, 1.5, 7.9]}, "c": {"300 K": [0.17, 1.6, 15, 91], "600 K": [1.1, 1.8, 15, 90], "900 K": [4.6, 4.8, 14, 86]}}, "undoped_seebeck_coefficient_microvolt_per_K": {"300 K": null, "600 K": -57, "900 K": -35}, "undoped_seebeck_coefficient_with_scattering_by_density_of_states_microvolt_per_K": {"300 K": -198, "600 K": -115, "900 K": -75}, "undoped_seebeck_coefficient_by_axis_microvolt_per_K": {"a": {"300 K": 54, "600 K": 70, "900 K": 61}, "b": {"300 K": null, "600 K": -256, "900 K": -198}, "c": {"300 K": -35, "600 K": -16, "900 K": -3}}, "undoped_conductivity_over_relaxation_time_1e18_per_ohm_m_s": {"300 K": 0.0094, "600 K": 0.48, "900 K": 2.0}, "undoped_conductivity_over_relaxation_time_by_axis_1e18_per_ohm_m_s": {"a": {"300 K": 0.0024, "600 K": 0.098, "900 K": 0.38}, "b": {"300 K": null, "600 K": 0.28, "900 K": 1.1}, "c": {"300 K": 0.02, "600 K": 1.1, "900 K": 4.6}}, "undoped_carriers_of_each_sign_per_cm3": {"300 K": 5.7e+16, "600 K": 3.3e+18, "900 K": 1.6e+19}, "fermi_level_below_the_valence_band_top_eV": {"300 K": [-0.08, -0.02, 0.07, 0.41], "600 K": [-0.15, -0.1, 0.04, 0.4], "900 K": [-0.16, -0.14, 0.0, 0.39]}, "conductivity_mass_in_electron_masses": {"300 K": [0.41, 0.41, 0.45, 0.81], "600 K": [0.46, 0.46, 0.48, 0.8], "900 K": [0.5, 0.5, 0.52, 0.82]}, "seebeck_mass_in_electron_masses": {"300 K": [1.0, 1.0, 1.1, 0.26], "600 K": [0.94, 0.94, 0.89, 0.34], "900 K": [0.81, 0.81, 0.77, 0.42]}, "highest_power_factor_over_relaxation_time_1e10_W_per_m_K2_s": {"300 K": 11, "600 K": 20, "900 K": 23}, "doping_at_that_power_factor_per_cm3": {"300 K": 8e+19, "600 K": 1e+20, "900 K": 2e+20}, "seebeck_coefficient_at_that_power_factor_microvolt_per_K": {"300 K": 144, "600 K": 170, "900 K": 157}, "gap_of_these_bands_eV": 0.3}, "structure": {"cell": {"a": 12.056, "b": 13.959, "c": 4.439}, "sites": [["Ca", "2a", 0, 0, 0], ["Ca", "4g", 0.0914, 0.2475, 0], ["Ca", "4g", 0.1726, 0.516, 0], ["Ga", "4h", 0.1704, 0.7113, 0.5], ["Sb", "4g", 0.1624, 0.8219, 0], ["Sb", "4h", 0.0242, 0.4002, 0.5], ["Sb", "4h", 0.1553, 0.0922, 0.5]], "relaxed_in": "r²SCAN+rVV10", "starting_structure": "a calculated one from the Materials Project"}, "ground_state": {"method": "r²SCAN+rVV10", "program": "dft", "energy_above_hull_meV_per_atom": 0, "magnetic_order": "none"}, "notes_on_the_results": {"notes": ["The bands are r²SCAN's, corrected by a fit to HSE06's own levels at 34 k-points. Near the edges the fit misses a point that is left out of it by about 3 meV, on average.", "The bands have a gap of 0.30 eV, against a gap of 0.09 eV in r²SCAN with spin–orbit coupling. HSE06 was made self-consistent on a thin k-mesh, which can widen a narrow gap by about 0.05 eV.", "The sums count the calculated bands' states within 1.2 eV of the band edges, with BoltzTraP2's limit on the Fermi function's argument (fd._FD_XMAX) set to 60. For the second set, our script finds the mean squared velocity at each energy in bins of 0.005 meV, on up to eight randomly shifted k-meshes.", "BoltzTraP2 interpolated the bands from 467 k-points that symmetry leaves distinct, and misses further points near the edges by about 1 meV. The crystal's lattice planes lie up to 14.0 Å apart, so each k-point near a band edge was put on a line of 12 across the zone, at right angles to those planes. As a check, the sums were repeated with lines of half as many, and with a Fourier series that is smoother from one line to the next, and on a coarser mesh of the interpolated bands, each time with other random shifts. That changes the given tables of Seebeck coefficients and conductivities by 5% or less, with a coefficient's size taken as at least 86 μV/K and at most 500. Any that it changes by over 5%, or doesn't give, is null, as is an axis's coefficient wherever its conductivity is. So is any mass or power factor that rests on one, or itself changes by over 10%, or whose best doping isn't settled.", "The undoped crystal's own electrons and holes change the coefficient by 10 μV/K or more up to 10¹⁹ per cm³ at 600 K and up to 10²⁰ at 900 K, and the second set's often at heavier doping and lower temperature too. Those values, of which some even have their sign reversed, hang on the gap, and on giving electrons and holes the same relaxation time.", "The remaining notes are on the crystal's structure and ground state.", "In r²SCAN+rVV10, a gap as narrow as this crystal's is often half the real one, or less."]}, "run_times": {"this_property": ["r²SCAN single point (26 atoms, 12 k-points): 32 s on 4 vCPUs (AMD EPYC).", "r²SCAN single point (26 atoms, 81 k-points): 24 s on 16 vCPUs (AMD EPYC).", "r²SCAN single point with band energies, 4 runs (26 atoms, 40 k-points): from 21 s (bands at 7 k-points) to 43 s (bands at 71 k-points) on 16 vCPUs (AMD EPYC), summing to 1.8 min.", "r²SCAN+SOC single point with band energies, 9 runs (26 atoms, 32 k-points): from 73 s (bands at 4 k-points) to 2.6 min (bands at 36 k-points) on 16 vCPUs, summing to 16 min.", "Gaussian-process model of a hybrid's correction to the bands, 3 runs: 2 s each on 4 vCPUs (AMD EPYC), summing to 6 s.", "HSE06+SOC single point with band energies, 5 runs (26 atoms, 6 k-points, bands at 6 k-points, light settings): 4.0 to 4.6 min each on 32 vCPUs (Intel Xeon), summing to 22 min.", "r²SCAN+SOC single point with band energies, 6 runs (26 atoms, 32 k-points): from 2.0 min to 5.3 min (both of those: bands at 47 k-points) on 16 vCPUs (Intel Xeon), summing to 22 min.", "BoltzTraP2, band interpolation and Boltzmann transport, 4 runs (26 atoms, 17 bands): from 14 s to 40 s (both of those: 467 irreducible k-points) on 4 vCPUs (Intel Xeon), summing to 1.8 min.", "Together these used 22 vCPU-hours."]}}